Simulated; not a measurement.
{"formula": "Sn2O(SO4)", "space_group": "P-42_1c", "property": "piezoelectric response", "method": {"name": "r²SCAN, from the Berry phases and stresses of strained cells, the Born charges and the vibrations at Γ, at 0 K", "program": "dft", "known_error": "In our tests of r²SCAN on three crystals like wurtzite, d₃₃ was 2 to 20% from the measured one, and a soft crystal's coefficients, or those whose electrons' and atoms' parts largely cancel, can be much further off."}, "notes": ["The coefficients are the independent ones of one domain, in Voigt's notation, with x along a and y in the plane of a and b. e is for a held strain, and d for a free crystal. Both change sign in the inverted crystal.", "The values leave out spin–orbit coupling.", "The remaining notes are on the crystal's structure and ground state.", "The gap in r²SCAN is typically 20 to 30% too narrow, by our tests."], "caution": "Some of these results are doubtful; see the notes after them.", "values": {"largest_longitudinal_e_C_per_m2": 0.08, "largest_longitudinal_d_pC_per_N": 2.1, "largest_shear_d_pC_per_N": 9.0, "size_of_hydrostatic_d_pC_per_N": 0.0, "largest_longitudinal_g_mV_m_per_N": 14.1, "largest_thickness_coupling_k2_percent": 0.1, "largest_shear_thickness_coupling_k2_percent": 0.9, "largest_clamped_film_e31f_C_per_m2": 0.18, "largest_harvesting_figure_GPa": 0.22, "e_C_per_m2": {"e14": -0.15, "e36": 0.09}, "d_pC_per_N": {"d14": -9.0, "d36": 7.0}, "elastic_constants_GPa": {"C11": 30.5, "C12": 11.8, "C13": 18.6, "C33": 70.6, "C44": 16.6, "C66": 13.2}}, "structure": {"cell": {"a": 10.979, "c": 8.974}, "sites": [["Sn", "8e", 0.005, 0.1618, 0.1337], ["Sn", "8e", 0.0154, 0.2896, 0.757], ["S", "8e", 0.2072, 0.7925, 0.5078], ["O", "8e", 0.0169, 0.1266, 0.8881], ["O", "8e", 0.102, 0.8322, 0.5989], ["O", "8e", 0.1521, 0.321, 0.438], ["O", "8e", 0.1583, 0.7151, 0.0055], ["O", "8e", 0.1653, 0.1871, 0.65]], "relaxed_in": "r²SCAN", "starting_structure": "a calculated one from the Materials Project"}, "ground_state": {"method": "r²SCAN", "program": "dft", "energy_above_hull_meV_per_atom": 164, "magnetic_order": "none"}, "notes_on_the_results": {"notes": ["The longitudinal e is largest in size along (x, y, z) = (0.58, 0.58, 0.58), at −0.08 C/m². Of that, −0.05 comes from the electrons with the atoms held, and −0.03 from the atoms' shifts.", "A plate's most nearly longitudinal thickness vibration has a coupling k² of up to 0.1%, with the plate's normal along (x, y, z) = (0.64, 0.64, 0.44). Along it, the static permittivity with the cell held is 17.0, and the stiffness against stretching is 41 GPa. A shear thickness vibration's k² is up to 0.9%, with the normal along the lattice's [110]. Its motion is along (x, y, z) = (0.00, 0.00, 1.00), with an e of 0.15 C/m² in size and a stiffness at zero field of 16.6 GPa. The static permittivity along that normal is 17.3.", "In a film that its substrate holds in the plane, the transverse coefficient e₃₁,f, which is the charge on its faces for a stretch in the plane, is up to 0.18 C/m² in size, with the film's normal along (x, y, z) = (0.58, 0.58, 0.58). With that normal, e₃₁,f is +0.18 C/m² for a stretch along (x, y, z) = (−0.41, −0.41, 0.82), against −0.02 for one across that. Of the +0.18, +0.04 comes from the electrons with the atoms held, and +0.14 from the atoms' shifts, to which the vibration at 46 cm⁻¹ (87% Sn and 12% O, by kinetic energy) gives +0.21. The harvesting figure e₃₁,f²/ε is up to 0.22 GPa, with the normal along (x, y, z) = (0.57, 0.57, 0.59), where the film's relative permittivity is 16.8.", "In size, the largest longitudinal d is 2.1 pC/N, along (x, y, z) = (0.58, 0.58, 0.58). The largest voltage coefficient g of a plate with electrodes on its faces, which is d over the free crystal's permittivity, both along its normal, is 14.1 mV m/N, along (x, y, z) = (0.57, 0.57, 0.59). The largest shear coefficient of any cut is 9.0 pC/N in size, with the field along a, and the shear in the plane normal to the field. The crystal isn't polar, so an equal pressure on all sides gives no polarisation.", "Without the outer atoms of its molecular groups or complex anions, the crystal is within 0.2 Å of having an inversion centre. So the effect rests on the orientation that those have here.", "The remaining notes are on the crystal's structure and ground state.", "Learned potentials relaxed some other structures of this formula and put them higher, and DFT didn't calculate them, so one may still be lower."]}, "run_times": {"this_property": ["r²SCAN DFPT Γ-point phonons, permittivity and Born charges with their ground state (64 atoms, 3×3×3 k-mesh, further k-points of its own for the field's response): 9.2 min on 16 vCPUs (AMD EPYC).", "r²SCAN single point with Berry-phase polarisation, 5 runs (64 atoms, 3×3×3 k-mesh): 34 to 65 s each on 16 vCPUs (Intel Xeon), summing to 3.9 min.", "Together these used 3.5 vCPU-hours."]}}